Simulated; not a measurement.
{"property": "binding energies and charge levels of a defect pair", "host": "β-Si₃N₄", "formula": "Si3N4", "space_group": "P6_3/m", "defect": "Mg on a site of Si next to an interstitial H", "symbol": "Mg_Si–H_i", "method": "The defects' values and the gaps are calculated by DFT, and not measured. The main ones are the hybrid HSE06's, with PBE0's and r²SCAN's beside them where those were obtained. The program is the DFT code (and for some runs version 0.2.0), a plane-wave PAW code, at 420 eV, with one mean-value k-point in each supercell. In every functional the cell is held at r²SCAN's lattice, and the host's sites and the distances between them are r²SCAN's. At each charge r²SCAN relaxed many starts in the small cell (sites, bonds made or broken, spins and random moves), and the best of those in the main cell. HSE06 then relaxed the best few at the charges that might be stable, with further starts where a carrier might settle on one atom. PBE0, whose gap is wider, relaxed HSE06's lowest states again. Charged cells have Kumagai and Oba's correction (Phys. Rev. B 89, 195205), by our own code, with the static permittivity. Band edges are the perfect crystal's in the same functional, a hybrid's from a coarse mesh plus r²SCAN's change to a fine one, and they aren't shifted to the measured gap. As a check of the size, r²SCAN's lowest structures were relaxed again in the large cell. There is no spin–orbit coupling, dispersion term or vibrational energy. Each run's spin is collinear and fixed. Open shells with no net spin were tried only on dangling bonds in a covalent crystal, or where some moments had turned over by themselves. Holes on separate anions were mostly tried only with parallel spins, so their net spin is undecided.", "known_error": "Against 60 measured levels of pairs, most of them in Si and none a deep one in an oxide, this method's HSE06 missed by 0.09 eV on average and by at most 0.42, so close levels or spins may be in the wrong order, and 14 of the 60 came out metastable or at or beyond a band's edge. Against 18 measured binding energies HSE06 missed by 0.21 eV on average and by at most 0.74, nearly always binding too strongly. Other functionals' values weren't checked against measurements. Levels in wide-gap oxides and nitrides are probably less sure, since they move with the share of exact exchange. The large cell moved about 95% of r²SCAN's levels and bindings by 0.09 eV or less, though it tends to move a layered host's further. Searching 61 defects again, with three times the random moves, found a lower state in HSE06 for 5 of them, by 0.2 to 0.5 eV, and at 7 of 183 stable charges.", "definitions": "The two parts are nearest neighbours of their kinds of site, and an interstitial lies beside its partner or on an atom beside it. A binding energy is the separate parts' energy less the pair's, so it's positive where they attract. At a fixed charge the parts share it in the cheapest way that their counted states allow, which may leave a hole (h⁺) or an electron (e⁻) to the crystal. At a given Fermi level each has its own stable charge, and electrons come and go at that level. A neutral defect is the lowest of its neutral state and its charged ones with their carriers given to the crystal, at the band's edge or self-trapped. Each charge has the lowest sites, shape and spin that were found for it, so a level may join states on unlike sites. Levels are thermodynamic. Stable charges, structures and unlabelled values are HSE06's. A level at or just beyond an edge is of a localised state, and may lie inside the real gap, above all where HSE06's is too narrow. Another functional's values are for the same charges, from its own valence band, and may lie outside its own gap. They're left out where no such state was obtained in it, or its lowest isn't counted. A state isn't counted if a carrier has over 30% of its weight spread on the far half of the atoms, so shallow, hydrogen-like levels are missing, and such a donor or acceptor shows as charged across the gap. Nor is one in which the host breaks down at an extreme charge, by joining its anions with more holes than the parts bring or by further atoms leaving their sites, though most that have a milder charge's shape do count, as do most pairs with v_O at +2. Such states weren't searched in full. A state's energy is its cell's less the perfect cell's, with its electrons exchanged at the valence band's top and no reservoir for its atoms. Its nearest atoms are in Å from its middle. An atom's moment is the spin in its share of the cell, which can be a neighbour's dangling bond's. A small v is a vacancy.", "notes_with_values_in_HSE06_unless_they_name_another_method": [], "band_gap_eV": {"HSE06": 5.78, "PBE0": 6.54, "r2SCAN": 4.99}, "binding_energies": {"at_fixed_charge": [{"reaction": "Mg_Si(-1) + H_i(+1) → Mg_Si–H_i(0)", "binding_eV": {"HSE06": 1.17, "PBE0": 1.17, "r2SCAN": 1.19, "r2SCAN_in_the_large_cell": 1.2}}, {"reaction": "Mg_Si(-2) + H_i(+1) → Mg_Si–H_i(-1)", "binding_eV": {"HSE06": 1.88, "PBE0": 1.88, "r2SCAN": 1.86, "r2SCAN_in_the_large_cell": 1.87}}, {"reaction": "Mg_Si(-2) + H_i(-1) → Mg_Si–H_i(-3)", "binding_eV": {"HSE06": -0.81, "PBE0": -0.82, "r2SCAN": -0.78, "r2SCAN_in_the_large_cell": -0.61}}], "by_fermi_level_in_HSE06": [{"fermi_level": "the valence band's top", "reaction": "Mg_Si(0) + H_i(+1) + e⁻ → Mg_Si–H_i(0)", "binding_eV": {"HSE06": 0.63}}, {"fermi_level": "mid-gap", "reaction": "Mg_Si(-2) + H_i(+1) → Mg_Si–H_i(-1)", "binding_eV": {"HSE06": 1.88}}, {"fermi_level": "the conduction band's bottom", "reaction": "Mg_Si(-2) + H_i(-1) → Mg_Si–H_i(-3)", "binding_eV": {"HSE06": -0.81}}], "between_neutral_defects_in_HSE06": {"binding_eV": {"HSE06": 4.59}, "with_their_carriers_in_the_crystal": []}}, "stable_charges_in_HSE06": [0, -1, -3], "charge_transition_levels": [{"transition": "(0/-1)", "above_valence_band_eV": {"HSE06": 0.7, "PBE0": 1.08, "r2SCAN": 0.24, "r2SCAN_in_the_large_cell": 0.25}, "below_conduction_band_in_HSE06_eV": 5.07}, {"transition": "(-1/-3)", "above_valence_band_eV": {"HSE06": 4.67, "PBE0": 5.06, "r2SCAN": 3.99, "r2SCAN_in_the_large_cell": 3.92}, "below_conduction_band_in_HSE06_eV": 1.1}], "levels_of_metastable_charges_between": [{"transition": "(-1/-2)", "above_valence_band_eV": {"HSE06": 5.77, "r2SCAN": 4.91}, "below_conduction_band_in_HSE06_eV": 0.01}, {"transition": "(-2/-3)", "above_valence_band_eV": {"HSE06": 3.58, "r2SCAN": 3.07}, "below_conduction_band_in_HSE06_eV": 2.19}], "parts_alone": {"Mg_Si": {"stable_charges_in_HSE06": [0, -1, -2], "charge_transition_levels": [{"transition": "(0/-1)", "above_valence_band_eV": {"HSE06": 0.54, "PBE0": 0.91, "r2SCAN": 0.28, "r2SCAN_in_the_large_cell": 0.25}, "below_conduction_band_in_HSE06_eV": 5.24}, {"transition": "(-1/-2)", "above_valence_band_eV": {"HSE06": 1.41, "PBE0": 1.79, "r2SCAN": 0.91, "r2SCAN_in_the_large_cell": 0.92}, "below_conduction_band_in_HSE06_eV": 4.37}]}, "H_i": {"stable_charges_in_HSE06": [1, -1], "charge_transition_levels": [{"transition": "(+1/-1)", "above_valence_band_eV": {"HSE06": 3.33, "PBE0": 3.71, "r2SCAN": 2.68, "r2SCAN_in_the_large_cell": 2.68}, "below_conduction_band_in_HSE06_eV": 2.45}], "levels_of_metastable_charges_between": [{"transition": "(+1/0)", "above_valence_band_eV": {"HSE06": 3.96, "r2SCAN": 3.14}, "below_conduction_band_in_HSE06_eV": 1.82}, {"transition": "(0/-1)", "above_valence_band_eV": {"HSE06": 2.7, "r2SCAN": 2.21}, "below_conduction_band_in_HSE06_eV": 3.08}]}}, "states": [{"method": "HSE06", "charge": 1, "stable_for_fermi_levels_eV": null, "net_spin_μB": 2, "structure": "One H lies between the sites, with 1 N at 1.03 Å. One Mg lies on a 4-fold site of Si, with 4 N at 1.90 to 2.03 Å and 1 H at 2.33 Å. Those two atoms are 2.33 Å apart. Its largest moments, in μB, are 0.72 on N and 0.71 on N.", "energy_eV": {"HSE06": -1300.096}, "of_which_Kumagai_Oba_correction_eV": 0.212}, {"method": "HSE06", "charge": 0, "stable_for_fermi_levels_eV": [0.0, 0.7], "net_spin_μB": 1, "structure": "One Mg lies on a 4-fold site of Si, with 4 N at 1.91 to 2.07 Å and 1 H at 2.12 Å. One H lies between the sites, with 1 N at 1.03 Å. Those two atoms are 2.12 Å apart. Its largest moments, in μB, are 0.71 on N.", "energy_eV": {"HSE06": -1300.12}, "of_which_Kumagai_Oba_correction_eV": 0, "nearest_atoms": ["Mg 1.06 0.04 0.00", "H -1.06 -0.04 0.00", "N -0.72 -1.01 0.00", "N 0.83 1.00 -1.64", "N 0.83 1.00 1.64", "N 2.47 -1.29 0.00", "Si -1.39 -1.61 -1.51", "Si -1.39 -1.61 1.51"], "next_state_found": {"method": "HSE06", "higher_by_eV": {"HSE06": 0.21}, "net_spin_μB": 1, "structure": "One Mg lies on a 4-fold site of Si, with 4 N at 1.90 to 2.01 Å and 1 H at 2.18 Å. One H lies between the sites, with 1 N at 1.04 Å. Those two atoms are 2.18 Å apart. Its largest moments, in μB, are 0.71 on N."}}, {"method": "HSE06", "charge": -1, "stable_for_fermi_levels_eV": [0.7, 4.67], "net_spin_μB": 0, "structure": "One Mg lies on a 4-fold site of Si, with 4 N at 1.91 to 2.04 Å and 1 H at 2.19 Å. One H lies between the sites, with 1 N at 1.04 Å. Those two atoms are 2.19 Å apart.", "energy_eV": {"HSE06": -1299.415}, "of_which_Kumagai_Oba_correction_eV": 0.195, "nearest_atoms": ["Mg -0.71 0.58 0.59", "H 0.71 -0.58 -0.59", "N 0.87 -0.70 0.43", "N 0.72 -0.58 -2.34", "N -0.62 1.55 2.24", "N -2.17 -0.67 0.56", "N -0.62 1.52 -1.10", "Si 0.54 -2.40 0.56", "Si 2.40 0.11 0.56"], "next_state_found": {"method": "HSE06", "higher_by_eV": {"HSE06": 0.17}, "net_spin_μB": 0, "structure": "One Mg lies on a 4-fold site of Si, with 4 N at 1.89 to 2.10 Å and 1 H at 2.14 Å. One H lies between the sites, with 1 N at 1.02 Å. Those two atoms are 2.14 Å apart."}}, {"method": "HSE06", "charge": -2, "stable_for_fermi_levels_eV": null, "net_spin_μB": 1, "structure": "One Mg lies on a 4-fold site of Si, with 4 N at 1.94 to 1.96 Å and 1 H at 2.50 Å. One H lies between the sites, with 3 N at 2.27 to 2.57 Å, 1 Mg at 2.50 Å and 1 Si at 2.70 Å. Those two atoms are 2.50 Å apart. Its largest moments, in μB, are 0.78 on H.", "energy_eV": {"HSE06": -1293.648}, "of_which_Kumagai_Oba_correction_eV": 0.824}, {"method": "HSE06", "charge": -3, "stable_for_fermi_levels_eV": [4.67, 5.78], "net_spin_μB": 0, "structure": "One Mg lies on a 4-fold site of Si, with 4 N at 1.95 Å and 1 H at 2.49 Å. One H lies between the sites, with 2 Si at 1.57 to 1.63 Å. Those two atoms are 2.49 Å apart.", "energy_eV": {"HSE06": -1290.067}, "of_which_Kumagai_Oba_correction_eV": 1.817, "nearest_atoms": ["Mg -1.02 -0.06 -0.72", "H 1.02 0.06 0.72", "Si 1.82 -0.39 1.99", "Si 1.87 -0.44 -0.58", "N 0.47 -1.31 -0.86", "N -2.60 -1.20 -0.73", "N -1.10 0.97 0.94", "N -1.06 0.98 -2.38", "N 1.79 1.33 -0.76", "N 0.26 -1.16 2.29", "N 2.88 -0.97 0.74", "N 1.81 1.35 2.22", "Si 1.68 2.23 0.72"], "next_state_found": {"method": "HSE06", "higher_by_eV": {"HSE06": 0.06}, "net_spin_μB": 0, "structure": "One Si lies between the sites, with 1 H at 1.48 Å and 3 N at 1.74 Å. One H lies between the sites, with 1 Si at 1.48 Å. One Mg lies on a 4-fold site of Si, with 4 N at 1.94 to 1.96 Å. A 4-fold site of Si is empty, 1.01 Å from the Si, 2.48 Å from the H and 4.66 Å from the Mg."}}, {"method": "HSE06", "charge": -4, "stable_for_fermi_levels_eV": null, "net_spin_μB": 1, "structure": "One Mg lies on a 4-fold site of Si, with 4 N at 1.94 to 1.96 Å. One H lies between the sites, with 1 Si at 1.48 Å. Those two atoms are 2.69 Å apart. Of the host's other atoms, these have drawn apart: Si–N from 1.73 to 2.73 Å. Its largest moments, in μB, are 0.24 on Si and 0.24 on Si.", "energy_eV": {"HSE06": -1283.313}, "of_which_Kumagai_Oba_correction_eV": 3.046}], "search": {"charges_tried": [-5, -4, -3, -2, -1, 0, 1, 2, 3], "r2SCAN_relaxations_in_the_small_cell": 608, "r2SCAN_relaxations_in_the_main_cell": 58, "HSE06_relaxations": 24}, "host_crystal": {"lattice": "relaxed in r²SCAN", "primitive_cell_Å": ["0.0000 0.0000 -2.9056", "3.8027 -6.5865 0.0000", "-7.6055 0.0000 0.0000"], "atoms_Å": ["Si -4.0126 -3.9121 -2.1792", "Si 0.2099 -2.6744 -0.7264", "Si 1.3817 -5.4311 -0.7264", "Si -5.1844 -1.1554 -2.1792", "Si -2.2112 -1.5190 -2.1792", "Si -1.5916 -5.0676 -0.7264", "N -3.8027 -2.1955 -2.1792", "N 0.0000 -4.3910 -0.7264", "N -2.4278 -4.6168 -2.1792", "N -1.3750 -1.9697 -0.7264", "N -4.8211 -4.4109 -0.7264", "N 1.0184 -2.1756 -2.1792", "N 1.4094 -6.3806 -2.1792", "N -5.2121 -0.2059 -0.7264"], "static_permittivity_in_r2SCAN_xx_yy_zz": [7.7, 7.7, 7.7], "supercells": {"small": {"atoms": 84, "nearest_image_Å": 9.6}, "main": {"atoms": 168, "nearest_image_Å": 13.2, "matrix": [[0, 2, 1], [0, 1, -1], [-4, -1, 0]], "k_point": [0.105, -0.188, -0.292]}, "large": {"atoms": 336, "nearest_image_Å": 16.3}}}, "run_times": ["search of many r²SCAN relaxations, four at a time, in the small cell, 13 runs (84 to 85 atoms): 572 to 1,552 s each on 16 vCPUs (AMD EPYC).", "r²SCAN relaxation, in the main cell, 59 runs: 45 to 312 s each on 8 vCPUs (AMD EPYC, Intel Xeon).", "HSE06 band edges, in the primitive cell (14 atoms): 13 s on 32 vCPUs (AMD EPYC).", "r²SCAN band edges, in the primitive cell, 2 runs (14 atoms): 4 to 16 s each on 32 vCPUs (AMD EPYC).", "HSE06 relaxation, in the main cell, 25 runs: 5 to 15 s each on one H100.", "r²SCAN relaxation, in the large cell: 35 s on 32 vCPUs (AMD EPYC).", "r²SCAN relaxation, in the large cell, 4 runs: 5 to 8 s each on one H100.", "PBE0 relaxation, in the main cell, 5 runs: 5 to 10 s each on one H100.", "PBE0 band edges, in the primitive cell (14 atoms): 11 s on 32 vCPUs (AMD EPYC)."]}